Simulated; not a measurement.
{"formula": "NaLiMn2Br6", "space_group": "R3", "property": "effective masses", "method": {"name": "r²SCAN+U+rVV10 without spin–orbit coupling or phonons, as the bare bands' conductivity masses, averaged over each edge's carriers at 300 K", "program": "The DFT code and BoltzTraP2 26.3.1"}, "notes": ["A carrier's mass is the harmonic mean over directions.", "The distance to the next band is the least at one k-point, among the states within 0.1 eV of the edge.", "A density-of-states mass is that of one band with both spins which would hold as many carriers.", "The moments are held in their order, which a real crystal may have lost at 300 K. Another order, even of nearly the same energy, can halve or double a heavy mass.", "These masses can depend strongly on the U, and with the same U two codes differed by a quarter in one of our tests. Real carriers in such a crystal may hop as small polarons, which are left out.", "Coordinates of k are in the reciprocal axes of the conventional cell.", "The remaining notes are on the crystal's structure and ground state.", "In our tests on five chlorides and bromides, the gap in r²SCAN with a U was up to 1.5 eV too narrow.", "r²SCAN+U+rVV10 can choose the wrong magnetic order, or give one to a crystal that really has none."], "caution": "Some of these results are doubtful; see the notes after them.", "values": {"electron_mass_mₑ": 1.7, "electron_masses_by_direction_mₑ": {"in the ab plane": 1.8, "along c": 1.7}, "electron_density_of_states_mass_mₑ": 2.9, "effective_density_of_conduction_states_at_300_K_per_cm3": 1.3e+20, "conduction_bottom_at": "zone-boundary point k = (0, 0.5, 1)", "distance_to_the_next_conduction_band_of_its_spin_eV": 0.28, "distance_to_the_conduction_bottom_of_the_other_spin_eV": 0.02, "hole_mass_mₑ": 3.5, "hole_masses_by_direction_mₑ": {"in the ab plane": 4.0, "along c": 2.9}, "hole_density_of_states_mass_mₑ": 7.1, "effective_density_of_valence_states_at_300_K_per_cm3": 4.7e+20, "valence_top_at": "near k = (0.18, 0.19, 0.17)", "distance_to_the_next_valence_band_of_its_spin_eV": 0.0, "distance_to_the_valence_top_of_the_other_spin_eV": 0.03}, "structure": {"cell": {"a": 6.87, "c": 18.649}, "sites": [["Na", "3a", 0, 0, 0], ["Li", "3a", 0, 0, 0.4942], ["Mn", "3a", 0, 0, 0.3034], ["Mn", "3a", 0, 0, 0.8075], ["Br", "9b", 0.0067, 0.3508, 0.5621], ["Br", "9b", 0.0137, 0.6384, 0.0654]], "relaxed_in": "r²SCAN+U+rVV10 (U = 1.7 eV on Mn)", "starting_structure": "a calculated one from the Alexandria database"}, "ground_state": {"method": "r²SCAN+U+rVV10", "program": "dft", "energy_above_hull_meV_per_atom": 39, "magnetic_order": "ferrimagnetic"}, "notes_on_the_results": {"notes": ["HSE06 puts the conduction bottom at Γ, so the electrons' masses may differ from these.", "The remaining notes are on the crystal's structure and ground state.", "Its opposed Mn moments are equal, as in an antiferromagnet, and it counts as ferrimagnetic only because no symmetry relates their sites."], "on_the_method": {"known_error": "We have no test on magnets or on bands as narrow as its holes', whose masses depend strongly on the functional and the U, and whose real carriers often hop as small polarons."}}, "run_times": {"this_property": ["r²SCAN+U+rVV10 single point with band energies, 6 runs (10 atoms, 196 k-points, spin-polarised): from 21 s (bands at 1 k-point) to 52 s (bands at 320 k-points) on 16 vCPUs (Intel Xeon), summing to 3.9 min.", "BoltzTraP2, band interpolation and Boltzmann transport (10 atoms, 17 bands, 549 irreducible k-points): 8 s on 4 vCPUs (AMD EPYC).", "Together these used 63 vCPU-minutes."]}}